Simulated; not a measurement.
{"material": "amorphous SiO₂/largely crystalline HfO₂ with an oxide layer of 75% Ta and 25% Y", "family": "dipole layers between amorphous silica and largely crystalline hafnia", "design": {"dopant": "Ta", "codopant": "Y", "share": 25}, "added_cations_1e14_per_cm2": {"Ta": 5.44, "Y": 1.81}, "method": "Learned potentials made this structure. NEP89 quenched the two films, and PET-MAD relaxed them, and then, with every mass set to 25 u, melted the middle of the stack at 5000 K, held it at 3200 K for 4.5 ps, cooled it to 1400 K in 9 ps and then to 100 K, and relaxed it. r²SCAN at 500 eV (PAW, Γ point, dipole correction) then relaxed it for up to 12 steps, towards 0.12 eV/Å. Atoms tagged 0 stayed where the potentials put them, and those tagged 2 moved as one body. The undoped stacks' and crystalline oxides' values were calculated beforehand in the DFT code, with the same PAW files. A threshold shift is the vacuum step of a blank, which is the same stack with a layer of HfO₂, less this stack's.", "check_against_measurements": "This method missed its check: for six elements, differences between mean shifts were 0.32 V off, where 0.25 was allowed and predicting no change gives 0.44. That supports a large change's direction, and not its size. The other quantities are unchecked. Measured with Y alone, in other stacks: −0.14 V for 0.1 nm of its oxide, and −0.22 V for 0.7 nm (Zheng et al., IEEE Transactions on Electron Devices, 2022).", "limits": "There is no silicon channel, gate metal or fixed charge, and the layer was put at the interface by hand. The potentials have no explicit long-range electrostatics. PET-MAD's energies favour large dipoles more than r²SCAN's do, so it probably exaggerates differences between layers. The slab's free faces can set its gap. The melt's height is fixed by an assumed volume for each oxide, which the added thickness mostly repeats.", "note": "This is one small glass. Its step scatters from glass to glass by 0.6 to 1.2 V, depending on the layer, so only the mean of many is a prediction. A state's shares are as the DFT code divides it among the atoms, and another division would give other shares.", "zero_of_the_shifts": "The blank only adds HfO₂ to HfO₂, which should shift nothing, yet its vacuum step lies 0.26 ± 0.05 V from that of the stack with no layer, for an unknown cause. So the zero of these shifts is unsure by about that much, and those from the blank were mostly more negative than the measured ones. This layer's mean shift is negative from the blank and positive from the stack with no layer, so the calculation doesn't show which way it moves a threshold.", "threshold_shift_of_all_cells_V": {"mean": -0.207, "standard_error": 0.069, "cells": 126, "mean_from_the_stack_with_no_layer": 0.056}, "r2SCAN": {"vacuum_step_hafnia_less_silica_eV": -2.135, "slab_gap_eV": 4.12, "highest_filled_state_shares": {"Si": 0.0, "O": 0.95, "Hf": 0.03, "Ta": 0.01, "Y": 0.0}, "lowest_empty_state_shares": {"Si": 0.0, "O": 0.35, "Hf": 0.13, "Ta": 0.5, "Y": 0.02}, "threshold_shift_V": 0.592, "largest_force_left_eV_per_angstrom": 0.083, "dopants": {"Ta": {"effective_coordination_number": 4.54, "oxygen_bond_angstrom": 1.909, "share_of_its_oxygens_on_Si": 0.19, "share_of_its_oxygens_on_Hf": 0.56}, "Y": {"effective_coordination_number": 4.99, "oxygen_bond_angstrom": 2.265, "share_of_its_oxygens_on_Si": 0.18, "share_of_its_oxygens_on_Hf": 0.45}}, "Si_O_Si_bridges": 45, "oxygens_on_one_Si": 6, "O_O_bonds": 0}, "structure_from_the_learned_potentials": {"cell_angstrom": [10.5, 10.5, 30.0], "elements": "Si O Si Si Si O O O O Si O O Si O O O O O Si O O Si O O Si Si O Si O Si O O O O Si O O Si O Si O O O Si Si O Si Si Si O Si O O O Si O O O O O O O O Si O O O O O Si O O Hf O Hf O O O O O O Hf O O O Hf Hf O Hf O O Hf Hf Hf O O Hf O Hf O O Hf Hf Hf O Hf O O O Hf O O Hf Hf Hf O O O O O O Hf O O Hf O O O O O O O O O O Hf O O Hf Hf O O O O Ta O O O O Ta O O O O O O Ta O O O O Ta Y O Y O O O Ta Ta", "tags": "00001001110001000001110011011001110110111000011011000011100110111100100022121212221221212222211121112112212222112212212112211122222111111211111111111111111111111111111111", "positions_angstrom": [[8.664, 9.329, 6.416], [10.185, 8.838, 6.355], [7.684, 6.596, 6.269], [7.259, 2.282, 8.694], [7.766, 8.772, 11.841], [2.057, 10.131, 6.337], [5.978, 1.662, 7.901], [10.434, 5.805, 12.425], [4.447, 7.466, 12.043], [2.736, 2.349, 9.308], [9.453, 3.037, 5.422], [3.985, 9.291, 7.812], [4.941, 5.082, 6.442], [10.084, 10.141, 9.733], [10.035, 4.465, 7.671], [1.264, 8.725, 8.4], [8.048, 9.364, 7.936], [1.68, 3.224, 8.468], [7.469, 8.053, 8.735], [3.737, 9.946, 12.73], [3.542, 7.328, 9.58], [0.986, 1.986, 11.949], [6.226, 5.941, 5.926], [8.746, 0.332, 5.805], [5.182, 4.334, 9.375], [3.798, 6.479, 10.941], [8.416, 2.32, 7.579], [9.126, 0.614, 10.632], [4.127, 3.128, 9.495], [5.539, 1.998, 6.355], [4.389, 0.881, 6.085], [8.373, 7.637, 12.81], [0.242, 7.564, 10.48], [7.873, 1.317, 9.862], [3.386, 0.126, 7.126], [2.118, 2.109, 10.785], [0.411, 4.96, 10.065], [2.026, 5.938, 6.289], [8.61, 10.149, 11.825], [4.81, 9.059, 11.929], [6.691, 3.681, 9.336], [6.88, 1.986, 5.432], [7.811, 8.13, 5.667], [4.512, 8.522, 9.113], [0.859, 4.606, 8.585], [10.036, 1.794, 11.251], [8.198, 6.729, 14.134], [1.22, 8.806, 6.779], [0.747, 6.158, 11.094], [2.337, 6.007, 11.422], [9.922, 4.499, 6.042], [8.8, 5.603, 5.646], [1.813, 5.718, 7.89], [5.887, 7.891, 8.594], [2.108, 9.802, 12.561], [1.37, 2.177, 17.058], [6.069, 0.105, 18.923], [4.932, 5.23, 8.045], [3.539, 5.602, 5.823], [1.848, 9.51, 10.956], [8.627, 10.441, 18.92], [0.9, 5.006, 5.526], [4.781, 9.508, 10.361], [0.736, 9.0, 9.893], [7.774, 8.161, 10.32], [6.322, 9.214, 12.427], [4.967, 3.49, 6.131], [1.839, 7.519, 6.036], [1.408, 0.734, 12.876], [8.409, 1.913, 6.008], [7.998, 6.759, 7.883], [3.024, 1.074, 8.37], [6.23, 5.267, 23.052], [7.342, 3.517, 22.762], [4.678, 0.128, 20.429], [10.063, 0.014, 22.564], [9.908, 3.749, 15.405], [7.672, 1.768, 24.576], [6.228, 3.374, 19.092], [4.863, 1.764, 24.528], [10.062, 3.51, 22.56], [3.566, 0.014, 24.151], [3.404, 1.837, 20.653], [2.094, 0.013, 22.759], [7.343, 0.019, 22.762], [1.655, 8.625, 18.896], [0.978, 1.764, 23.041], [5.955, 5.465, 20.639], [0.98, 8.764, 23.044], [2.421, 8.765, 24.574], [2.421, 1.767, 24.567], [8.818, 3.514, 24.149], [0.98, 5.263, 23.042], [9.78, 3.486, 20.563], [8.673, 1.834, 20.458], [1.167, 4.81, 17.229], [6.231, 8.768, 23.05], [5.896, 8.763, 20.866], [9.719, 7.004, 20.486], [8.656, 5.169, 20.65], [4.814, 0.017, 22.568], [4.508, 7.072, 20.394], [1.916, 5.203, 19.236], [8.817, 0.016, 24.151], [7.674, 5.265, 24.578], [2.029, 1.796, 19.174], [10.115, 1.765, 24.52], [4.864, 5.266, 24.527], [2.092, 7.014, 22.76], [6.227, 1.767, 23.051], [2.49, 8.435, 16.934], [0.654, 6.876, 19.042], [3.566, 7.013, 24.152], [3.564, 3.514, 24.151], [9.932, 0.016, 20.497], [10.061, 7.013, 22.56], [4.864, 8.764, 24.524], [0.67, 8.725, 20.847], [2.421, 5.264, 24.573], [9.73, 9.701, 15.12], [5.872, 1.748, 20.988], [8.82, 7.015, 24.152], [7.674, 8.771, 24.578], [0.71, 1.734, 20.951], [4.668, 3.489, 20.4], [3.444, 5.257, 20.65], [4.813, 7.015, 22.567], [10.116, 5.262, 24.517], [4.813, 3.514, 22.569], [2.093, 3.516, 22.756], [10.116, 8.76, 24.52], [8.783, 3.701, 18.483], [8.665, 8.778, 20.721], [8.238, 7.002, 18.974], [3.304, 3.585, 18.634], [7.291, 8.83, 19.168], [0.705, 5.232, 20.936], [7.342, 7.018, 22.768], [7.57, 1.807, 18.628], [7.309, 5.181, 19.055], [4.968, 9.369, 16.433], [7.65, 9.127, 17.094], [3.23, 6.772, 18.648], [3.393, 8.882, 20.097], [6.216, 5.397, 15.379], [9.2, 1.573, 17.173], [4.938, 4.104, 15.099], [5.604, 7.51, 18.602], [4.876, 5.299, 10.647], [4.884, 0.679, 17.012], [3.637, 0.592, 18.494], [0.005, 8.883, 17.471], [9.71, 6.499, 14.788], [3.822, 1.672, 15.951], [6.478, 1.634, 16.907], [7.611, 5.166, 14.016], [10.392, 3.317, 17.171], [1.584, 8.658, 13.532], [0.834, 3.266, 12.943], [1.846, 5.196, 14.703], [0.705, 3.411, 19.157], [4.271, 7.762, 17.154], [0.71, 8.108, 15.34], [0.979, 0.065, 19.088], [3.079, 3.735, 16.18], [6.957, 7.246, 15.047], [4.524, 6.463, 15.928], [6.873, 5.15, 17.062], [0.27, 4.762, 13.987], [9.201, 10.068, 16.829]]}, "structure_after_r2SCAN": {"cell_angstrom": [10.5, 10.5, 30.0], "elements": "Si O Si Si Si O O O O Si O O Si O O O O O Si O O Si O O Si Si O Si O Si O O O O Si O O Si O Si O O O Si Si O Si Si Si O Si O O O Si O O O O O O O O Si O O O O O Si O O Hf O Hf O O O O O O Hf O O O Hf Hf O Hf O O Hf Hf Hf O O Hf O Hf O O Hf Hf Hf O Hf O O O Hf O O Hf Hf Hf O O O O O O Hf O O Hf O O O O O O O O O O Hf O O Hf Hf O O O O Ta O O O O Ta O O O O O O Ta O O O O Ta Y O Y O O O Ta Ta", "tags": "00001001110001000001110011011001110110111000011011000011100110111100100022121212221221212222211121112112212222112212212112211122222111111211111111111111111111111111111111", "positions_angstrom": [[8.664, 9.329, 6.416], [10.185, 8.838, 6.355], [7.684, 6.596, 6.269], [7.259, 2.282, 8.694], [7.807, 8.779, 11.825], [2.057, 10.131, 6.337], [5.978, 1.662, 7.901], [10.465, 5.83, 12.427], [4.447, 7.474, 12.051], [2.75, 2.357, 9.297], [9.453, 3.037, 5.422], [3.985, 9.291, 7.812], [4.941, 5.082, 6.442], [10.116, 10.163, 9.738], [10.035, 4.465, 7.671], [1.264, 8.725, 8.4], [8.048, 9.364, 7.936], [1.68, 3.224, 8.468], [7.469, 8.053, 8.735], [3.785, 9.967, 12.722], [3.544, 7.332, 9.59], [1.022, 2.003, 11.943], [6.226, 5.941, 5.926], [8.746, 0.332, 5.805], [5.193, 4.338, 9.372], [3.816, 6.478, 10.944], [8.416, 2.32, 7.579], [9.152, 0.635, 10.629], [4.138, 3.134, 9.49], [5.539, 1.998, 6.355], [4.389, 0.881, 6.085], [8.459, 7.663, 12.784], [0.275, 7.588, 10.502], [7.894, 1.33, 9.863], [3.386, 0.126, 7.126], [2.145, 2.114, 10.779], [0.412, 4.979, 10.063], [2.026, 5.938, 6.289], [8.63, 10.165, 11.814], [4.843, 9.056, 11.924], [6.699, 3.685, 9.33], [6.88, 1.986, 5.432], [7.811, 8.13, 5.667], [4.512, 8.522, 9.113], [0.859, 4.606, 8.585], [10.065, 1.806, 11.264], [8.309, 6.781, 14.123], [1.22, 8.806, 6.779], [0.772, 6.171, 11.087], [2.357, 5.994, 11.421], [9.922, 4.499, 6.042], [8.8, 5.603, 5.646], [1.813, 5.718, 7.89], [5.887, 7.891, 8.594], [2.158, 9.832, 12.55], [1.475, 2.333, 17.074], [6.111, 0.258, 18.938], [4.932, 5.23, 8.045], [3.539, 5.602, 5.823], [1.884, 9.529, 10.953], [8.672, 10.592, 18.918], [0.9, 5.006, 5.526], [4.802, 9.504, 10.36], [0.763, 9.018, 9.897], [7.799, 8.156, 10.314], [6.358, 9.186, 12.421], [4.967, 3.49, 6.131], [1.839, 7.519, 6.036], [1.462, 0.764, 12.882], [8.409, 1.913, 6.008], [7.998, 6.759, 7.883], [3.024, 1.074, 8.37], [6.23, 5.429, 23.066], [7.342, 3.679, 22.775], [4.713, 0.286, 20.442], [10.063, 0.177, 22.578], [9.998, 3.846, 15.42], [7.673, 1.93, 24.589], [6.288, 3.518, 19.107], [4.864, 1.926, 24.541], [10.062, 3.672, 22.573], [3.566, 0.176, 24.164], [3.433, 1.998, 20.678], [2.094, 0.176, 22.772], [7.344, 0.181, 22.776], [1.692, 8.774, 18.896], [0.979, 1.926, 23.054], [5.974, 5.615, 20.639], [0.98, 8.926, 23.057], [2.422, 8.927, 24.587], [2.421, 1.929, 24.58], [8.818, 3.676, 24.162], [0.98, 5.425, 23.055], [9.826, 3.638, 20.569], [8.715, 1.981, 20.466], [1.248, 4.969, 17.242], [6.231, 8.93, 23.064], [5.921, 8.922, 20.885], [9.746, 7.156, 20.498], [8.679, 5.307, 20.665], [4.814, 0.179, 22.581], [4.534, 7.23, 20.41], [1.957, 5.362, 19.247], [8.818, 0.179, 24.164], [7.675, 5.428, 24.591], [2.09, 1.942, 19.186], [10.116, 1.927, 24.534], [4.865, 5.428, 24.54], [2.092, 7.176, 22.773], [6.228, 1.93, 23.064], [2.522, 8.542, 16.936], [0.689, 7.031, 19.056], [3.567, 7.176, 24.165], [3.564, 3.676, 24.164], [9.968, 0.172, 20.503], [10.061, 7.175, 22.574], [4.864, 8.926, 24.537], [0.692, 8.874, 20.855], [2.421, 5.426, 24.586], [9.734, 9.797, 15.126], [5.898, 1.904, 20.999], [8.82, 7.177, 24.165], [7.674, 8.933, 24.591], [0.736, 1.897, 20.963], [4.702, 3.652, 20.402], [3.461, 5.419, 20.678], [4.813, 7.177, 22.58], [10.116, 5.425, 24.53], [4.813, 3.677, 22.582], [2.093, 3.678, 22.769], [10.116, 8.922, 24.533], [8.857, 3.854, 18.501], [8.698, 8.94, 20.732], [8.275, 7.15, 19.001], [3.376, 3.75, 18.667], [7.331, 8.979, 19.182], [0.72, 5.384, 20.941], [7.342, 7.18, 22.781], [7.65, 1.975, 18.629], [7.355, 5.328, 19.072], [5.005, 9.486, 16.432], [7.692, 9.24, 17.124], [3.268, 6.93, 18.672], [3.423, 9.043, 20.109], [6.314, 5.496, 15.38], [9.32, 1.716, 17.199], [5.021, 4.222, 15.099], [5.636, 7.662, 18.619], [4.9, 5.304, 10.65], [4.994, 0.779, 17.048], [3.709, 0.752, 18.513], [0.052, 9.057, 17.479], [9.818, 6.574, 14.788], [3.947, 1.812, 16.016], [6.616, 1.704, 16.91], [7.724, 5.218, 14.04], [10.478, 3.453, 17.186], [1.63, 8.711, 13.549], [0.886, 3.292, 12.932], [1.964, 5.192, 14.67], [0.771, 3.557, 19.166], [4.313, 7.879, 17.16], [0.739, 8.232, 15.36], [1.041, 0.218, 19.118], [3.167, 3.869, 16.192], [7.067, 7.329, 15.024], [4.617, 6.571, 15.961], [6.97, 5.26, 17.067], [0.366, 4.8, 13.972], [9.226, 10.211, 16.829]]}, "run_times": ["melt and quench of 2 cells with the learned potential PET-MAD, 64 runs (170 atoms): 2,291 to 6,774 s each on 4 vCPUs (AMD EPYC, Intel Xeon).", "r²SCAN relaxation, 128 runs (170 atoms): 118 to 1,296 s each on 16 vCPUs (AMD EPYC, Intel Xeon).", "HSE06 single point, 4 runs (170 atoms): 442 to 1,157 s each on 16 vCPUs (AMD EPYC)."]}